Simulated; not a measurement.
{"subject": "Diffusion of one Al adatom at a B step (with a triangular microfacet) of Ti(0001)", "series": ["Adatoms at a B step (with a triangular microfacet) of Ti(0001), in which the adatom changes", "Al adatoms at a B step (with a triangular microfacet) of metals' close-packed faces, in which the substrate's metal changes"], "substrate": "The cell has Ti₁₀₈ and one adatom, in 8.70 × 20.62 Å at 90°, and is 25.3 Å high. It was cut from the hcp crystal (a = 2.901 Å in PBEsol, and r²SCAN+rVV10's c/a of 1.580), with close-packed rows along x, and its lowest 54 atoms are held. The slab is the vicinal (1 0 -1 8) face, whose straight steps have no kinks and lie only four or five rows apart. In PBEsol the slab's moments of over 0.3 μB are of both signs. The clean slab was relaxed in each semilocal method, also from one random shake, which found nothing lower by over 0.02 eV. No other reconstruction was tried, whatever the real face does.", "method": {"PBEsol": "Plane-wave PAW in the DFT code, with a cutoff of 420 eV (the middle of a smooth one), 4 × 2 k-points shifted off Γ, Gaussian smearing of 0.15 eV extrapolated to zero, and a dipole correction. Spin is collinear, with a free moment. Each site and saddle is converged to 0.03 eV/Å on DFT's own forces, and each saddle's DFT curvature along its path is negative or nearly zero, unless a doubt says otherwise. Forces had an SCF tolerance of 1e-6 eV an atom, which is looser than the default. Each energy had the default, and the program's search for lower electronic states. In a magnetic slab that search keeps the order of the slab's moments.", "r²SCAN+rVV10": "Converged in the same way at its own lattice constant (+0.9%), with a cutoff of 450 eV. PBEsol's points didn't give its barriers, so it had a search of its own, from those paths.", "RPBE": "Converged in the same way at its own lattice constant (+2.3%), with a cutoff of 420 eV. PBEsol's points didn't give its barriers, so it had a search of its own, from those paths.", "search": "The learned potential PET-MAD-S v1.6.0, corrected to this case's 39 PBEsol points, proposed the structures. From 21 unlike places it found 6 sites and traced 5 paths between sites, and 1 exchange with one surface atom, of which DFT followed the lowest if it came within about 0.6 eV of the hops. Every energy here is DFT's, but which sites a saddle joins, and the stability of each point in other directions, rest on that corrected potential.", "left_out": "The energies have no zero-point or thermal part, and no spin–orbit coupling. The cell is neutral, and the surface has no defects but those named."}, "known_errors": ["Against 5 measured barriers along steps, r²SCAN+rVV10's median error is 35% (0.27 eV), and against 10 measured Ehrlich–Schwoebel barriers it is 0.15 eV (120% of their mean size), with 0.68 eV the worst. PBEsol's are 39% and 136%, and RPBE's 30% and 98%. Always guessing the median measured value would err by 18% and 0.05 eV (44%), so both miss our marks. It was noticed afterwards that one measured descent probably counts from a trap at the step's brink. Counted so, r²SCAN+rVV10's median error falls to 0.10 eV (85%), which still misses. Real steps have kinks, at which descent can be easier. On flat faces, mostly of metals, r²SCAN+rVV10's barriers have a median error of 26% against 87 measurements, which misses our mark of 20%.", "Against 26 measured adsorption energies of metal atoms, nearly all on metals, r²SCAN+rVV10's median error is 26% (0.53 eV; always guessing the measured median gives 15%), and it binds too strongly in 21. That misses our mark of 10%.", "A harder search from other starts, begun on another potential, was made for 7 random cases of this sort (1 slower one had not ended, and may do worse). It changed none of 27 barriers by over 0.03 eV, and 1 more had a value in only one of the searches. Rearranged structures are only met by chance, and it met one over 0.1 eV below the usual search's lowest in none of those cases.", "In 4 random cases at steps, one more layer with a finer k-mesh and more vacuum changed barriers by a mean of 0.02 eV (4% of their mean size) and at most 0.05 eV, and adsorption energies by a mean of 0.01 eV (1% or less of their mean size) and at most 0.01 eV. It changed one case's Ehrlich–Schwoebel barriers by more, from +0.09 to -0.06 eV by a hop, and from -0.07 to -0.16 by exchange. Wider terraces weren't tried. "], "meanings": "An adsorption energy is from the clean slab and the free atom, and is negative where the atom binds. The terrace's hop runs along the step, between the first and second rows behind the edge's own. A barrier for descending counts from the lowest site at the brink, or from the terrace's if the brink has none. An Ehrlich–Schwoebel barrier is the descent's saddle less that of the terrace's hop. In an exchange the adatom takes the place of an atom of the edge, and pushes it out to the step's foot. Exchange on the terrace and along the foot isn't covered, though on some (100) faces it is the terrace's easier move.", "doubts": ["Some of these results are doubtful; see the notes after them."], "energies_eV": {"barrier for hopping on the terrace": {"RPBE": 0.137}, "barrier for hopping along the step's foot": {"PBEsol": 0.123, "RPBE": 0.228}, "barrier for descending by a hop": {"PBEsol": 1.178, "r²SCAN+rVV10": 1.028, "RPBE": 1.022}, "Ehrlich–Schwoebel barrier, by a hop": {"PBEsol": 1.071, "RPBE": 0.842}, "barrier for descending by exchange": {"PBEsol": 0.039, "r²SCAN+rVV10": 0.016, "RPBE": 0.06}, "Ehrlich–Schwoebel barrier, by exchange": {"PBEsol": -0.068, "RPBE": -0.12}, "energy at the step's foot, from the terrace": {"PBEsol": -0.554, "RPBE": -0.653}, "adsorption energy at the step's foot": {"PBEsol": -4.512, "r²SCAN+rVV10": -4.42, "RPBE": -3.859}}, "not_found": ["r²SCAN+rVV10 has no barrier for hopping on the terrace, as its search found no stable site or no path for that.", "The barrier for hopping along the step's foot isn't given in r²SCAN+rVV10, as its route has two near copies of one saddle at unlike heights, and in unlike magnetic states of the step's edge."], "agreement_between_methods": ["The barrier for hopping along the step's foot spans 0.105 eV among these 2 methods, or 60% of their mean size.", "The adsorption energy at the step's foot spans 0.653 eV among these 3 methods, or 15% of their mean size.", "Of descent by a hop and descent by exchange, descent by exchange is lower in PBEsol, r²SCAN+rVV10 and RPBE.", "They agree on the sign of each energy that more than one of them gives."], "rates_per_second": {"about": "At 25, 100, 250 and 400 °C, for crossing one copy of that saddle from the site that its barrier counts from, by transition-state theory with no tunnelling or recrossing. Every method takes PBEsol's prefactors, which treat the adatom alone, on a held slab, as a quantum harmonic oscillator. The prefactors haven't been checked against measurements, and an error of 0.1 eV in a barrier changes a rate 49-fold at 25 °C and 5.6-fold at 400 °C.", "hopping on the terrace": {"prefactor": "4.7e12, 4.7e12, 4.7e12, 4.7e12 (from vibrations of 3.8, 4.0 and 7.8 THz at the site, and 3.2 and 7.9 THz across the saddle)", "note": "The barrier is under 3 kT from 400 °C in PBEsol and RPBE. The motion is then no longer by separate hops, and the rate is only a scale.", "PBEsol": "8.3e9, 3.0e10, 1.3e11, 2.8e11", "RPBE": "2.3e10, 6.6e10, 2.2e11, 4.4e11", "fastest_over_slowest": "2.8, 2.2, 1.8, 1.6"}, "hopping along the step's foot": {"prefactor": "3.9e12, 3.9e12, 3.9e12, 3.9e12 (from vibrations of 4.0, 6.6 and 7.1 THz at the site, and 6.3 and 7.7 THz across the saddle)", "note": "The barrier is under 3 kT from 250 °C in PBEsol. The motion is then no longer by separate hops, and the rate is only a scale.", "PBEsol": "3.3e10, 8.5e10, 2.5e11, 4.6e11", "RPBE": "5.5e8, 3.2e9, 2.5e10, 7.6e10", "fastest_over_slowest": "60, 26, 10, 6.1"}, "descending by a hop": {"prefactor": "5.3e12, 5.2e12, 5.2e12, 5.1e12 (from vibrations of 3.8, 4.0 and 7.8 THz at the site, and 3.3 and 7.0 THz across the saddle)", "PBEsol": "6.5e-8, 6.4e-4, 2.3e1, 7.8e3", "r²SCAN+rVV10": "2.2e-5, 6.8e-2, 6.5e2, 1.0e5", "RPBE": "2.8e-5, 8.2e-2, 7.4e2, 1.1e5", "fastest_over_slowest": "4.3e2, 1.3e2, 32, 15"}, "descending by exchange": {"prefactor": "4.7e12, 4.7e12, 4.7e12, 4.7e12 (assumed to be that for hopping on the terrace, so these rates may be tenfold off or more)", "note": "The barrier is under 3 kT from 25 °C in PBEsol, r²SCAN+rVV10 and RPBE. The motion is then no longer by separate hops, and the rate is only a scale.", "PBEsol": "1.0e12, 1.4e12, 2.0e12, 2.4e12", "r²SCAN+rVV10": "2.5e12, 2.9e12, 3.3e12, 3.5e12", "RPBE": "4.6e11, 7.3e11, 1.2e12, 1.7e12", "fastest_over_slowest": "5.5, 3.9, 2.7, 2.1"}}, "sites_and_saddles_in_PBEsol": {"terrace site": {"nearest_neighbours_A": "1 Ti at 2.63, 2 Ti at 2.66", "distance_beyond_the_edge's_row_A": -4.06, "height_over_the_edge's_row_A": 2.13, "most_displaced_atom_of_the_slab": "Ti, by 0.15 Å", "adatom's_Hirshfeld_moment_muB_along_the_top_layer's": 0.0, "change_in_the_work_function_eV": -0.02, "atoms_around_the_adatom_A": "Al 0.00 0.00 0.00; Ti 0.00 1.98 -1.72; Ti 1.42 -0.54 -2.18; Ti -1.42 -0.54 -2.18; Ti 2.88 1.91 -1.48; Ti -2.88 1.91 -1.48; Ti 0.00 -3.12 -2.54"}, "saddle on the terrace": {"nearest_neighbours_A": "1 Ti at 2.52, 2 Ti at 2.79", "distance_beyond_the_edge's_row_A": -3.91, "height_over_the_edge's_row_A": 2.11, "most_displaced_atom_of_the_slab": "Ti, by 0.28 Å", "adatom's_Hirshfeld_moment_muB_along_the_top_layer's": 0.0, "change_in_the_work_function_eV": -0.02, "adatom's_rough_share_of_the_motion_along_the_path": 0.81, "atoms_around_the_adatom_A": "Al 0.00 0.00 0.00; Ti 0.00 -0.68 -2.42; Ti 1.42 1.77 -1.62; Ti -1.43 1.77 -1.62; Ti 2.77 -0.71 -2.03; Ti -2.77 -0.71 -2.03"}, "site at the brink": {"energy_over_the_terrace_site_eV": 0.056, "nearest_neighbours_A": "1 Ti at 2.64, 1 Ti at 2.65, 1 Ti at 2.66", "distance_beyond_the_edge's_row_A": -1.57, "height_over_the_edge's_row_A": 2.11, "most_displaced_atom_of_the_slab": "Ti, by 0.12 Å", "adatom's_Hirshfeld_moment_muB_along_the_top_layer's": 0.0, "change_in_the_work_function_eV": 0.03, "atoms_around_the_adatom_A": "Al 0.00 0.00 0.00; Ti 1.39 -0.40 -2.20; Ti -1.44 -0.40 -2.19; Ti -0.02 2.03 -1.72; Ti 2.86 1.96 -1.62; Ti -2.91 1.97 -1.62; Ti -0.02 -3.00 -2.55"}, "saddle of the descent by a hop": {"energy_over_the_terrace_site_eV": 1.235, "nearest_neighbours_A": "1 Ti at 2.54, 1 Ti at 2.75", "distance_beyond_the_edge's_row_A": 1.09, "height_over_the_edge's_row_A": 1.72, "most_displaced_atom_of_the_slab": "Ti, by 0.30 Å", "adatom's_Hirshfeld_moment_muB_along_the_top_layer's": -0.06, "change_in_the_work_function_eV": 0.06, "adatom's_rough_share_of_the_motion_along_the_path": 0.94, "atoms_around_the_adatom_A": "Al 0.00 0.00 0.00; Ti 1.05 -0.69 -2.20; Ti -1.89 -0.62 -1.90; Ti -0.48 -3.10 -2.26; Ti -0.58 0.42 -3.97; Ti 0.98 2.56 -3.12"}, "saddle of the descent by exchange": {"energy_over_the_terrace_site_eV": 0.096, "nearest_neighbours_A": "1 Ti at 2.60, 2 Ti at 2.66", "distance_beyond_the_edge's_row_A": -1.32, "height_over_the_edge's_row_A": 1.96, "most_displaced_atom_of_the_slab": "Ti, by 0.31 Å", "adatom's_Hirshfeld_moment_muB_along_the_top_layer's": 0.0, "change_in_the_work_function_eV": 0.04, "adatom's_rough_share_of_the_motion_along_the_path": 0.15, "atoms_around_the_adatom_A": "Al 0.00 0.00 0.00; Ti -0.01 2.04 -1.62; Ti 1.45 -0.77 -2.09; Ti -1.46 -0.76 -2.09; Ti 2.74 1.63 -1.54; Ti -2.76 1.64 -1.54; Ti 0.00 0.40 -4.03; Ti 0.00 -3.31 -2.48"}, "site at the step's foot": {"energy_over_the_terrace_site_eV": -0.554, "nearest_neighbours_A": "2 Ti at 2.72, 1 Ti at 2.74, 1 Ti at 2.78, 1 Ti at 2.79", "distance_beyond_the_edge's_row_A": 2.35, "height_over_the_edge's_row_A": 0.04, "most_displaced_atom_of_the_slab": "Ti, by 0.15 Å", "adatom's_Hirshfeld_moment_muB_along_the_top_layer's": 0.01, "change_in_the_work_function_eV": 0.1, "atoms_around_the_adatom_A": "Al 0.00 0.00 0.00; Ti -1.44 1.26 -1.94; Ti 1.44 1.25 -1.94; Ti 0.00 -1.18 -2.47; Ti -1.38 -2.37 -0.47; Ti 1.38 -2.37 -0.47; Ti 0.00 3.75 -1.25; Ti -2.88 -1.21 -2.43; Ti 2.89 -1.21 -2.43"}, "saddle along the step's foot": {"energy_over_the_terrace_site_eV": -0.431, "nearest_neighbours_A": "1 Ti at 2.53, 1 Ti at 2.68, 2 Ti at 2.85", "distance_beyond_the_edge's_row_A": 2.34, "height_over_the_edge's_row_A": -0.12, "most_displaced_atom_of_the_slab": "Ti, by 0.51 Å", "adatom's_Hirshfeld_moment_muB_along_the_top_layer's": 0.0, "change_in_the_work_function_eV": 0.05, "adatom's_rough_share_of_the_motion_along_the_path": 0.86, "atoms_around_the_adatom_A": "Al 0.00 0.00 0.00; Ti 0.00 1.43 -2.08; Ti 0.00 -2.66 -0.30; Ti 1.40 -1.20 -2.17; Ti -1.40 -1.20 -2.17; Ti 2.80 1.11 -1.58; Ti -2.80 1.11 -1.58; Ti 2.90 -2.36 -0.32; Ti -2.90 -2.36 -0.32; Ti 1.44 3.76 -1.13; Ti -1.45 3.76 -1.13"}}, "clean_surface": {"work_function_eV": {"PBEsol": 4.04, "r²SCAN+rVV10": 3.88, "RPBE": 3.73}, "largest_Hirshfeld_moment_of_an_atom_muB": {"PBEsol": 0.6, "r²SCAN+rVV10": 1.8, "RPBE": 1.23}}, "free_atom": {"moment_muB": {"PBEsol": 1.0, "r²SCAN+rVV10": 1.0, "RPBE": 1.0}}, "notes_on_the_results": {"doubts": ["For the saddle of the descent by exchange, the program warned in r²SCAN+rVV10 of changed solution branch."]}, "run_times": ["r²SCAN+rVV10 relaxation of a bulk metal in the DFT code (2 atoms): 12 s on 8 vCPUs (AMD EPYC).", "r²SCAN+rVV10 relaxation of a clean slab (108 atoms): 9,922 s on 16 vCPUs (AMD EPYC).", "PBEsol relaxation of a bulk metal in the DFT code (2 atoms): 9 s on 8 vCPUs (AMD EPYC).", "PBEsol relaxation of a clean slab, 2 runs (108 atoms): 1,695 to 2,604 s each on 16 vCPUs (AMD EPYC, Intel Xeon).", "search for sites and paths on the learned potential PET-MAD-S v1.6.0 (109 atoms): 733 s on 8 vCPUs (AMD EPYC).", "PBEsol single points that steer the search in the DFT code, 10 runs (109 atoms): 691 to 5,661 s each on 16 vCPUs (AMD EPYC, AMD EPYC 9755, Intel Xeon).", "search for sites and paths on the learned potential PET-MAD-S v1.6.0, corrected to the DFT points so far, 14 runs (109 atoms): 196 to 2,110 s each on 8 vCPUs (AMD EPYC, Intel Xeon).", "PBEsol points that settle a minimum, and its search for lower states, in the DFT code, 3 runs (109 atoms): 2,202 to 2,951 s each on 16 vCPUs (Intel Xeon).", "PBEsol points that settle a saddle, and its search for lower states, in the DFT code, 4 runs (109 atoms): 92 to 173 s each on one H100.", "PBEsol single points that steer the search in the DFT code (109 atoms): 28 s on one H100.", "PBEsol single point of a clean slab, with the search for lower states, in the DFT code (108 atoms): 4,026 s on 16 vCPUs (Intel Xeon 6975P-C).", "PBEsol states of a free atom in the DFT code (1 atoms): 65 s on 8 vCPUs (AMD EPYC).", "PBEsol single points for the adatom's vibrations in the DFT code, 5 runs (109 atoms): 1,484 to 2,641 s each on 16 vCPUs (AMD EPYC, Intel Xeon).", "PBEsol single points for the adatom's vibrations in the DFT code (109 atoms): 81 s on one H100.", "r²SCAN+rVV10 single point of a clean slab, with the search for lower states, in the DFT code (108 atoms): 2,130 s on 16 vCPUs (AMD EPYC).", "r²SCAN+rVV10 states of a free atom in the DFT code (1 atoms): 222 s on 8 vCPUs (AMD EPYC).", "r²SCAN+rVV10 points that settle a minimum, and its search for lower states, in the DFT code, 3 runs (109 atoms): 1,989 to 3,093 s each on 32 vCPUs (AMD EPYC).", "r²SCAN+rVV10 points that settle a saddle, and its search for lower states, in the DFT code, 2 runs (109 atoms): 834 to 1,876 s each on 32 vCPUs (AMD EPYC, Intel Xeon).", "r²SCAN+rVV10 points that settle a saddle, and its search for lower states, in the DFT code, 6 runs (109 atoms): 104 to 2,176 s each on one H100.", "r²SCAN+rVV10 single points that steer the search in the DFT code, 8 runs (109 atoms): 29 to 52 s each on one H100.", "r²SCAN+rVV10 points that settle a minimum, and its search for lower states, in the DFT code, 2 runs (109 atoms): 90 to 94 s each on one H100.", "RPBE relaxation of a bulk metal in the DFT code (2 atoms): 9 s on 8 vCPUs (AMD EPYC).", "RPBE relaxation of a clean slab, 2 runs (108 atoms): 930 to 3,519 s each on 16 vCPUs (Intel Xeon).", "RPBE single point of a clean slab, with the search for lower states, in the DFT code (108 atoms): 2,625 s on 16 vCPUs (AMD EPYC 9755).", "RPBE states of a free atom in the DFT code (1 atoms): 41 s on 8 vCPUs (AMD EPYC).", "RPBE points that settle a minimum, and its search for lower states, in the DFT code, 3 runs (109 atoms): 1,125 to 1,765 s each on 16 vCPUs (AMD EPYC, Intel Xeon).", "RPBE points that settle a saddle, and its search for lower states, in the DFT code, 2 runs (109 atoms): 1,605 to 2,919 s each on 16 vCPUs (AMD EPYC, Intel Xeon).", "RPBE points that settle a saddle, and its search for lower states, in the DFT code, 7 runs (109 atoms): 75 to 175 s each on one H100.", "RPBE single points that steer the search in the DFT code, 3 runs (109 atoms): 26 to 34 s each on one H100."]}